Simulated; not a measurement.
{"formula": "BiBrCl4", "space_group": "C2/c", "property": "spin–orbit splittings at the band edges", "method": {"name": "r²SCAN with spin–orbit coupling", "program": "dft", "known_error": "In our tests on 11 semiconductors with no atom heavier than tellurium, r²SCAN's split-off energies were typically 5% under the measured ones (in Carrier and Wei, arXiv:cond-mat/0403409), while its gaps are usually too narrow, and its spin splittings have had only one test against measurement (Sakano et al., arXiv:1205.3005)."}, "notes": ["The bands, and so the gap, were made self-consistent with spin–orbit coupling, with no atom moved.", "The crystal has an inversion, which with time reversal keeps every level twofold, so no band's spins are split.", "Coordinates of k are in the reciprocal axes of the conventional cell.", "The remaining notes are on the crystal's structure and ground state.", "The gap of a halide in r²SCAN+rVV10 is typically 25 to 35% too narrow, by our tests.", "With spin–orbit coupling a gap in r²SCAN+rVV10 is usually too narrow, so it needn't be nearer the real one than the gap without."], "caution": "The crystal's structure or ground state is in some doubt; see the notes after the results.", "structure": {"cell": {"a": 5.958, "b": 19.377, "c": 6.662, "beta": 92.75}, "sites": [["Bi", "4e", 0, 0.0615, 0.25], ["Br", "4e", 0, 0.6639, 0.25], ["Cl", "8f", 0.2564, 0.036, 0.5958], ["Cl", "8f", 0.1887, 0.1616, 0.0045]], "relaxed_in": "r²SCAN+rVV10", "starting_structure": "a calculated one from the Alexandria database"}, "values": {"r²SCAN_gap_without_the_coupling_eV": 2.71, "r²SCAN_gap_with_the_coupling_eV": 2.3, "valence_top_at": "near k = (0.53, 0.08, 0.01)", "conduction_bottom_at": "near k = (0.5, 0, −0.02)", "valence_spin_splitting_meV": 0, "valence_spin_splitting_coefficient_α_eV_Å": 0, "conduction_spin_splitting_meV": 0, "conduction_spin_splitting_coefficient_α_eV_Å": 0}, "ground_state": {"method": "r²SCAN+rVV10", "program": "dft", "energy_above_hull_meV_per_atom": 56, "magnetic_order": "none"}, "notes_on_the_results": {"notes": ["Without the coupling, neither edge is a threefold level that lies clear of the other bands, so no split-off energy is given.", "The remaining notes are on the crystal's structure and ground state.", "The crystal's relaxation moved far from the starting structure."]}, "run_times": {"this_property": ["r²SCAN single point, 2 runs (12 atoms): 10 s (36 k-points) and 20 s (108 k-points) on 4 vCPUs (Intel Xeon).", "r²SCAN single point with band energies (12 atoms, 36 k-points, bands at 66 k-points): 11 s on 16 vCPUs (Intel Xeon).", "r²SCAN single point with band energies, 2 runs (12 atoms, 36 k-points): 13 s (bands at 15 k-points) and 32 s (bands at 37 k-points) on 4 vCPUs (Intel Xeon).", "r²SCAN+SOC single point with band energies (12 atoms, 36 k-points, with a search for the band edges over many further k-points): 13 s on 16 vCPUs (Intel Xeon).", "Together these used 11 vCPU-minutes."]}}